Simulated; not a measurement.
{"formula": "La2MnAlS6", "space_group": "P2_1/c", "property": "altermagnetism and spin splitting", "method": {"name": "r²SCAN", "program": "dft", "known_error": "Its classing of a given order agreed with a second analysis for all 137 antiferromagnets in our tests, so it is as sure as the calculated order and structure."}, "notes": ["These values belong to the calculated collinear order, which may well not be the real one, and another order would have others.", "The remaining notes are on the crystal's structure and ground state.", "r²SCAN can choose the wrong magnetic order, or give one to a crystal that really has none."], "caution": "The crystal's structure or ground state is in some doubt; see the notes after the results.", "values": {"is_altermagnet": false, "largest_spin_moment_within_a_sphere_μB": 3.67, "best_other_order_less_best_altermagnet_meV_per_magnetic_atom": -8.6}, "structure": {"cell": {"a": 6.356, "b": 7.217, "c": 11.149, "beta": 124.33}, "sites": [["La", "4e", 0.2878, 0.1052, 0.7508], ["Mn", "2a", 0, 0, 0], ["Al", "2d", 0.5, 0, 0.5], ["S", "4e", 0.1478, 0.009, 0.2477], ["S", "4e", 0.2437, 0.6711, 0.0461], ["S", "4e", 0.3554, 0.1803, 0.0462]], "relaxed_in": "r²SCAN", "starting_structure": "a calculated one from the Alexandria database"}, "ground_state": {"method": "r²SCAN", "program": "dft", "energy_above_hull_meV_per_atom": 52, "magnetic_order": "antiferromagnetic"}, "notes_on_the_results": {"notes": ["In the calculated order, spins are parallel out to 6.36 Å, and opposed in half of the Mn–Mn pairs at 6.64 Å and in half at 6.67 Å. The real crystal's pattern can be another.", "It isn't an altermagnet, since a translation takes one spin's atoms to the other's, which makes the two spins' bands the same at every k-point. Of the orders that were searched, the best altermagnet lies 8.6 meV per Mn higher. That compares the best order of each sort on the structure and k-points of the search's rougher runs, and so leaves out what each gains by relaxing.", "The remaining notes are on the crystal's structure and ground state.", "Without a U, the gap in r²SCAN of a compound with moments on an open d shell can be several times too narrow."]}}